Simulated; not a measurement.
{"formula": "La8Ag2Ga", "space_group": "C2/m", "property": "Bader charges", "method": {"name": "r²SCAN, with Bader's analysis of the density", "program": "our DFT code", "known_error": "In our tests on over 100 crystals, our DFT code's and VASP's mean charges of an element differed by 0.01 e in the median, and by about 0.3 e at most, in perchlorates, where our DFT code's match a calculation with all the electrons."}, "notes": ["Sites are numbered by element in the order of the structure's list, and are given only where an element's atoms differ by 0.05 e or more.", "A Bader charge is not an oxidation state: in a salt it's usually smaller, and in an alloy it also counts how the atoms share the space.", "Our own script averages the atoms' charges, and gives any maximum of the density on a bond between two like atoms of a non-metal or metalloid to those atoms.", "Electrons between the atoms, as in an electride, count as an atom's unless the density has a maximum there."], "values": {"mean_charges_e": {"La": 0.69, "Ag": -1.81, "Ga": -1.88}, "charges_of_unlike_sites_e": {"La1": 0.42, "La2": 0.93, "La3": 0.64, "La4": 0.75}, "mean_basin_volumes_Å3": {"La": 30.5, "Ag": 34.5, "Ga": 35.7}}, "structure": {"cell": {"a": 19.037, "b": 5.278, "c": 7.428, "beta": 110.75}, "sites": [["La", "4i", 0.0859, 0, 0.4628], ["La", "4i", 0.1698, 0, 0.9937], ["La", "4i", 0.3058, 0, 0.6708], ["La", "4i", 0.4809, 0, 0.2245], ["Ag", "4i", 0.3273, 0, 0.2804], ["Ga", "2a", 0, 0, 0]], "relaxed_in": "r²SCAN", "starting_structure": "a calculated one from the Alexandria database"}, "ground_state": {"method": "r²SCAN", "program": "our DFT code", "energy_above_hull_meV_per_atom": 20, "magnetic_order": "none"}, "run_times": {"this_property": ["Our DFT code, r²SCAN single point with Bader charges (11 atoms, 315 k-points): 32 s on 16 vCPUs (AMD EPYC)."]}}